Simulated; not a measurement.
{"formula": "La10OSe14", "space_group": "I4_1/acd", "property": "relaxed structure and ground state", "method": {"name": "r²SCAN+D3", "program": "dft", "in_general": "The crystal is relaxed with density functional theory in a plane-wave PAW code, using r²SCAN+D3, with spin. That is r²SCAN, a meta-GGA functional, with the D3(BJ) correction for dispersion forces. DFT starts from a learned potential's guess (PET-MAD or PET-OMat) where that lies near the starting structure, and from the starting structure too where the guess goes far. A few collinear magnetic orders are tried wherever a moment survives, and the relaxation keeps the starting symmetry unless such an order lowers it. All this is at 0 K, for perfectly ordered crystals, without zero-point energy, spin–orbit coupling or a Hubbard U. D3 adds an attraction between pairs of atoms, whose strength goes by their elements and their numbers of neighbours. It is used with Becke–Johnson damping and without its three-body term. D4 has one, but its pair terms differ too, since they depend on charges and have other fitted numbers. In the binding between layers, chains or molecules, that difference outweighed the triples in about half of 38 crystals that we compared. For some elements the pairs' strength can change abruptly with the number of neighbours, which put steps of up to 75 meV per atom in the energies of their measured crystals as we scaled the cells. Such steps turned up with Cr, Mn, Fe, Co, Ni, Ge, Mo, Tc, Ru, Pd, In, Sn, W, Re, Tl and Pb, though seldom with some of them."}, "structure": {"origin_choice": 2, "cell": {"a": 15.911, "c": 21.042}, "sites": [["La", "16f", 0.1337, 0.3837, 0.125], ["La", "32g", 0.005, 0.3795, 0.3099], ["La", "32g", 0.1296, 0.0274, 0.0472], ["O", "8a", 0, 0.25, 0.375], ["Se", "16e", 0.3544, 0, 0.25], ["Se", "32g", 0.0224, 0.1186, 0.5016], ["Se", "32g", 0.0387, 0.0713, 0.172], ["Se", "32g", 0.1573, 0.0711, 0.9072]], "relaxed_in": "r²SCAN+D3", "starting_structure": "a measured one from the Crystallography Open Database", "before_relaxation": {"space_group": "I4_1/acd", "origin_choice": 2, "cell": {"a": 15.92, "c": 21.065}, "sites": [["La", "16f", 0.1333, 0.3833, 0.125], ["La", "32g", 0.0043, 0.3796, 0.3096], ["La", "32g", 0.13, 0.0269, 0.0472], ["O", "8a", 0, 0.25, 0.375], ["Se", "16e", 0.3552, 0, 0.25], ["Se", "32g", 0.0219, 0.1187, 0.5012], ["Se", "32g", 0.0391, 0.071, 0.1717], ["Se", "32g", 0.1578, 0.0705, 0.9073]]}}, "values": {"volume_Å3_per_atom": 26.64, "density_g_per_cm3": 6.26, "formation_energy_eV_per_atom": -2.48, "band_gap_eV": 1.89, "least_direct_gap_eV": 1.92, "magnetic_order": "none"}, "measured": ["The calculation began from the structure of COD 1508488 (Weber et al., Crystals, 2012, doi:10.3390/cryst2031136)."], "notes_on_the_results": {"notes": ["Relaxed La₁₀OSe₁₄: space group I4_1/acd, 100 atoms in the primitive cell, 26.64 Å³ per atom, 6.26 g/cm³", "Neighbours: La1 has 8 Se at 3.00 to 3.22 Å. La2 has 1 O at 2.48 Å and 7 Se at 2.94 to 3.50 Å [1 more Se at 4.06 Å]. La3 has 8 Se (7 at 2.98 to 3.10 and 1 at 3.59 Å) and 1 La at 3.88 Å [distorted LaSe₈ triangular dodecahedron]. O has 4 La at 2.48 Å. Se1 has 6 La (2 at 3.01, 2 at 3.21 and 2 at 3.22 Å). Se2 has 5 La at 2.94 to 3.50 Å. Se3 has 5 La at 3.00 to 3.15 Å. Se4 has 6 La at 3.04 to 3.59 Å.", "Formation energy: −2.480 eV per atom, from double hcp La (space group P6_3/mmc), O₂ molecules and trigonal Se (space group P3_121).", "Magnetism: no moments survive from a start with parallel spins.", "Band gap (r²SCAN+D3): 1.89 eV, indirect, from Γ to a point near k = (0, 0, 0.33). At their nearest, the two edges' k-points lie 0.10 Å⁻¹ apart. The least direct gap is 1.92 eV, at Γ. Here k is in the reciprocal axes of the conventional cell."]}, "run_times": {"this_calculation": ["The learned potential PET-MAD, first guess at the structure, which DFT may not use (100 atoms): 20 s on 4 vCPUs (AMD EPYC).", "r²SCAN+D3 single point, 2 runs (100 atoms): 46 s (16 k-points) and 1.8 min (4 k-points, spin-polarised) on 16 vCPUs (AMD EPYC).", "r²SCAN+D3 relaxation (100 atoms, 4 k-points, 5 steps): 77 s on 16 vCPUs (AMD EPYC).", "r²SCAN+D3 single point with band energies, 2 runs (100 atoms, 4 k-points): 79 s (bands at 9 k-points) and 4.0 min (bands at 25 k-points) on 16 vCPUs.", "s-dftd3, D3 dispersion energies at several volumes (100 atoms): 2 s on 4 vCPUs (AMD EPYC).", "Together these used 2.5 vCPU-hours."]}}